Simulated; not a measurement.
{"formula": "PdSc3O6", "space_group": "R-3", "property": "band gap", "method": {"name": "HSE06, without phonons or spin–orbit coupling", "program": "dft", "known_error": "In our one test on a magnet of a 4d or 5d metal HSE06's gap was about 2 eV wider than the measured one, and in 44 magnetic insulators of 3d metals it missed by 0.7 eV on average."}, "notes": ["Whether the gap is direct is judged in the zone of the magnetic cell, which is twice as large as the crystal's primitive cell and folds its bands.", "The remaining notes are on the crystal's structure and ground state.", "r²SCAN can choose the wrong magnetic order, or give one to a crystal that really has none."], "structure": {"cell": {"a": 8.926, "c": 10.375}, "sites": [["Pd", "3a", 0, 0, 0], ["Pd", "3b", 0, 0, 0.5], ["Sc", "18f", 0.0453, 0.2681, 0.2072], ["O", "18f", 0.0229, 0.2323, 0.4012], ["O", "18f", 0.0301, 0.1833, 0.8747]], "relaxed_in": "r²SCAN", "starting_structure": "a calculated one from the Alexandria database"}, "values": {"band_gap_eV": 2.49, "gap_type": "direct", "least_direct_gap_eV": 2.49}, "ground_state": {"method": "r²SCAN", "program": "dft", "energy_above_hull_meV_per_atom": 71, "band_gap_eV": 1.27, "magnetic_order": "antiferromagnetic"}, "run_times": {"this_property": ["HSE06 single point with band energies (40 atoms, 16 k-points, bands at 3 k-points, spin-polarised): 81 s on 32 vCPUs (AMD EPYC)."]}}